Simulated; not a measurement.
{"formula": "HoFeC2", "space_group": "Amm2", "property": "plasma frequency and Fermi velocity", "method": {"name": "r²SCAN", "program": "Our DFT code and BoltzTraP2 26.3.1", "known_error": "In our tests on 28 metals, its plasma frequencies missed the measured ones by 13% in the median and were mostly too high, most of all in the magnets Fe and FeSn, at 1.7 and 2.6 times the measured."}, "notes": ["BoltzTraP2 interpolated the bands from 320 irreducible k-points. The sums over the Fermi surface are at 300 K, without spin–orbit coupling. The plasma frequency is Drude's, unscreened. All electrons are taken to have one mean free path λ, which isn't calculated. Correlations that make electrons heavier are left out.", "These are the figures of the magnetic order that is given, and can change much with that order.", "The remaining notes are on the crystal's structure and ground state.", "Ho is calculated as trivalent, with its 4f electrons held in the core, so their moment and levels are left out. Its PAW file is pslibrary's, regenerated with an added f projector that was set by agreement with VASP.", "r²SCAN puts the magnetic metals Cr, Fe and Co too low in energy beside many of their compounds, so one that has been made can seem unstable, most of all where that element is among its competing phases.", "r²SCAN can give a metal moments that are too large, or that the real one lacks, and can choose the wrong order."], "caution": "The crystal's structure or ground state is in some doubt; see the notes after the results.", "structure": {"cell": {"a": 3.629, "b": 4.509, "c": 5.913}, "sites": [["Ho", "2a", 0, 0, 0], ["Fe", "2b", 0.5, 0, 0.4083], ["C", "4e", 0.5, 0.1574, 0.7144]], "relaxed_in": "r²SCAN", "starting_structure": "a calculated one from the Materials Project"}, "values": {"plasma_frequency_eV": 3.05, "rms_fermi_velocity_1e5_m_per_s": 3.37, "resistivity_times_mean_free_path_1e-16_ohm_m2": 18.9, "lowest_plasma_frequency_eV": 2.33, "highest_plasma_frequency_eV": 3.66, "resistivity_times_mean_free_path_along_best_axis_1e-16_ohm_m2": 13.4, "resistivity_times_mean_free_path_along_worst_axis_1e-16_ohm_m2": 26.9}, "ground_state": {"method": "r²SCAN", "program": "our DFT code", "energy_above_hull_meV_per_atom": 25, "magnetic_order_without_4f_moments": "antiferromagnetic"}, "notes_on_the_results": {"notes": ["The plasma frequency is 3.66 eV along b, 3.01 along a and 2.33 along c, with a root mean square of 3.05. On their own k-mesh, these sums have 0.38 states per eV and atom at the Fermi level.", "The resistivity times λ is 13.4 × 10⁻¹⁶ Ω m² along b, 21.3 along a and 26.9 along c, with a harmonic mean of 18.9.", "The remaining notes are on the crystal's structure and ground state.", "Against the structure on which the magnetic orders were first compared, the lowest one's relaxation strains the crystal by up to 1.6%."]}, "run_times": {"this_property": ["Our DFT code, r²SCAN single point with band energies, 3 runs (8 atoms, 2,304 k-points, spin-polarised): from 34 s (bands at 136 k-points) to 42 s (bands at 320 k-points) on 16 vCPUs (AMD EPYC), summing to 1.9 min.", "BoltzTraP2, band interpolation and Boltzmann transport, 2 runs (8 atoms, 6 bands): 5 s (136 irreducible k-points) and 5 s (320 irreducible k-points) on 4 vCPUs.", "Together these used 31 vCPU-minutes."]}}